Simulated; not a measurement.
{"title": "H₂O breaking the Si–Si back bond of (*GeH)(*Si)₂Si(OH), with a second H₂O as the proton's relay, on Si₀.₅Ge₀.₅(100), with OH on each dimer's Si and H on its Ge, on alternate sides of the row, at site 6", "sort": "cleavage of a back bond", "process": "chemical etching, by neutral molecules or atoms in a vacuum, with no ions, light or solvent", "equation": "(*GeH)(*Si)₂Si(OH) + H₂O(g) + H₂O(g) → (*GeH)(*Si)Si(OH)₂ + *SiH + H₂O(g)", "notation": "A star marks an atom that is bound to the rest of the solid, a dot a dangling bond, and (g) one molecule or atom in the gas.", "surface": "Si₀.₅Ge₀.₅(100), with OH on each dimer's Si and H on its Ge, on alternate sides of the row.", "molecules": ["H₂O, water"], "series": [{"series": "A molecule breaks one of a surface atom's bonds (the proton's relay: H₂O; the surface: Si₀.₅Ge₀.₅(100), with OH on each dimer's Si and H on its Ge, on alternate sides of the row; the site: 6; the bond: to *Si (a back bond); the atom's end groups: (OH); the atom's bonds to the solid: 3)", "what_changes": "the etchant", "here": "H₂O"}, {"series": "A molecule breaks one of a surface atom's bonds (the etchant: H₂O; the surface: Si₀.₅Ge₀.₅(100), with OH on each dimer's Si and H on its Ge, on alternate sides of the row; the site: 6; the bond: to *Si (a back bond); the atom's end groups: (OH); the atom's bonds to the solid: 3)", "what_changes": "the proton's relay", "here": "H₂O"}, {"series": "A molecule breaks one of a surface atom's bonds (the etchant: H₂O; the proton's relay: H₂O; the surface: Si₀.₅Ge₀.₅(100), with OH on each dimer's Si and H on its Ge, on alternate sides of the row; the site: 6; the atom's end groups: (OH); the atom's bonds to the solid: 3; the kind of bond: one to the solid)", "what_changes": "the bond", "here": "to *Si (a back bond)"}, {"series": "A molecule breaks one of a surface atom's bonds (the etchant: H₂O; the proton's relay: H₂O; the atom's end groups: (OH); the atom's bonds to the solid: 3; the kind of bond: one to the solid)", "what_changes": "the surface and its site, and where an atom has unlike bonds the one that breaks", "here": "Si₀.₅Ge₀.₅(100), with OH on each dimer's Si and H on its Ge, on alternate sides of the row; site 6; (*GeH)(*Si)₂Si(OH); bond to *Si (a back bond)"}], "method": {"slab": "The slab was cut from the bulk crystal, with 7 atomic layers and an H-capped back. The lowest 2 layers and their H are held. The best arrangements from annealing with the learned potential PET-MAD-S were at most 0.01 eV lower in DFT. For this record DFT relaxed all but the 32 held atoms of the slab's 84 (Ge₂₈Si₂₈H₂₄O₄), in a periodic cell of 11.07 by 11.07 Å at 90° (1.22 nm²) that is 27.5 Å high. The cell's sides and the held atoms' places were set beforehand, with our DFT code, another plane-wave PAW code.", "dft": "Plane-wave PAW DFT in VASP 6.6.1, with a cutoff of 500 eV, a 2×2 mesh of k-points shifted from Γ by 0.5 and 0.5 of a step, Gaussian smearing of 0.01 eV and a dipole correction. Each gas is one molecule in a box, at the same cutoff. The PAW datasets are VASP's Ge_GW, H_GW, O_GW_new and Si, whose projectors are applied in real space on slabs. Structures were converged on r²SCAN+rVV10's own forces, to 0.03 eV/Å unless a doubt says otherwise, by our optimiser, in which a learned potential only chooses the next point. Each energy is then a single point from a fresh start, with its total moment held at a whole number. Where a closed shell on a slab had orbitals that polarise easily, or a narrow gap, a start with opposed moments was tried too, and a triplet if that won, if the gap was narrow or, in r²SCAN+rVV10, if one atom had filled and empty levels close together. A molecule with a small gap was tried at other total moments. Other methods began from r²SCAN+rVV10's moments, and on a slab kept an open shell's total. The lowest state is given, and that search can miss a lower one. The values in HSE06-D3(BJ), rev-vdW-DF2 and RPBE are such single points on r²SCAN+rVV10's structures, and not those methods' own minima or saddles. RPBE has no dispersion term, so can put a state that dispersion binds, as it does a large adsorbed molecule, far too high. Short launches in RPBE start each run, seed its spins, and print the charges of r²SCAN+rVV10's orbitals, which they then hold still. Their energies and forces, of which VASP can warn, aren't used. HSE06's exact exchange is on VASP's coarser grid (PRECFOCK = Fast), which by an estimate puts about 1% of such cases off by 0.02 to 0.05 eV, or over 10% of a small value.", "search": "Paths were searched with the potential PET-MAD (PET-MAD-S 1.6, learned from r²SCAN without spin), with D3(BJ) added. From 2 choices of reacting atoms it relaxed 179 poses with the bonds half made, tried to climb from 26 of them to saddles, and drove the bonds from 16 other starts, and found 25 paths, repeats included. 7 of the lowest paths were then tried in DFT. The record gives one that runs downhill from the gas if there is one, and otherwise the lowest, preferring those without side reactions. Each saddle has a negative curvature in DFT, and was followed down on both sides. A lower path, or another reaction altogether, may exist. Any barrier between the gas and the path's start wasn't searched for in DFT. Beside those counts, a second search from 40 new starts, with another learned potential, offered DFT no further path. The lowest product was also sought by a second search, from new starts. Adsorbed forms were then sought again, by 238 relaxations on PET-MAD, this time also keeping those in which a proton passes to a base. DFT relaxed none of the new forms.", "clusters": "A value “on a cluster” is the slab's in HSE06-D3(BJ), plus the named method's less HSE06-D3(BJ)'s on H20Ge2O3Si7, which is cut from each structure around the reacting atoms, with H on its 13 cut bonds. A gas is its own cluster. Those runs are PySCF's, all-electron and scalar-relativistic (X2C), with density fitting and no counterpoise correction. The functionals are in x2c-TZVPPall with added diffuse functions, and the VV10 and rVV10 terms are evaluated on densities that were converged without them. Whatever the cluster leaves out, such as most of a molecule's binding by dispersion, stays the hybrid's. As a test of the cut, the change from r²SCAN+rVV10 to HSE06-D3(BJ) in the barrier differs by 0.06 eV between cluster and slab, or 3% of that value. In six steps of deposition, ωB97M-V's values on a cluster lay a mean 0.07 eV (6%) from its values on the whole slab in our DFT code, mostly binding more, and 0.19 eV (25%) for one adsorption.", "zero_point_terms": "They are harmonic, from the vibrations of 17 atoms at and around the reacting bonds, with all the others held. DFT's are from central differences of 0.03 Å, which soften the turning of an X–H, so that a free H₂'s or HF's reads up to about 200i cm⁻¹. "}, "known_errors": ["Where 17 saddles from the same search were set against experiments, mostly for small molecules on silicon and metals, r²SCAN+rVV10's energy from the gas was off by 0.38 eV on average (70% of their mean size), and too low in 16. Against seven measured activation energies of eliminations from silanes, halodisilanes and germanes in the gas, r²SCAN+rVV10 with zero-point terms was off by 0.18 eV on average (8%), and missed our mark on the changes between like reactions (0.28 eV off, or about 100% of their mean size). On those molecules ωB97M-V (7%) and CCSD(T) (5%) met our marks. The highest step of one atom's removal didn't predict the measured activation energies of eight whole etches of Si and SiO₂, and missed our mark. Three of those, all by halogens or their atoms, had a stage for which no path to a stable product was found, and the other five were off by 0.8 eV on average (about 80%). These checks, and any counts of repeated searches, are from calculations in our DFT code, another code. The quickest 26 of 28 steps that were searched afresh in both codes had the same sort of outcome, though in one a search found only a part of the path. Their r²SCAN+rVV10 barriers and other energies differed by a mean 0.018 eV (under 2%), and by at most 0.05 eV but for two reaction energies (0.13 and 0.28 eV), whose searches probably found different products. The other 2 weren't compared.", "In a random 44 steps with a whole barrier, a harder search from another seed moved that by a mean 0.04 eV (3%), and lowered no highest saddle by over 0.05 eV, but in two it found only a barrier 0.3 or 0.5 eV (5 or 48%) higher. Of eight with a partial or stray path, it lowered one by 1.05 eV (75% of those barriers' mean). Of 11 with no barrier, it gave a saddle in one. ", "Energies are electronic ones, extrapolated to no smearing, with no zero-point, thermal or entropy terms and no spin–orbit coupling. They hold for this slab and coverage, and the slab's size wasn't varied for this case.", "A lower adsorbed form may still lie nearby. "], "doubts": ["The alloy is one random arrangement, with each layer half Ge and every dimer Si–Ge, whereas Ge gathers at a real face."], "reacting_bonds": {"mechanism_searched": "The reacting Si atom gains OH, and the Si atom from which it parts gains H. The proton goes by way of a second H₂O, which takes it and gives up one of its own.", "site_and_mechanism": "by a relay", "bonds_to_form": ["Si55–O85", "O88–H86", "Si48–H89"], "bonds_to_break": ["O85–H86", "O88–H89", "Si55–Si48"]}, "outcome": "One saddle was found on the path.", "values": [{"quantity": "barrier", "definition": "The energy of the saddle less that of the adsorbed complex. The path itself starts 0.21 eV above the latter, and no barrier between those two was calculated.", "eV": {"r²SCAN+rVV10": 1.8, "HSE06-D3(BJ)": 1.89, "rev-vdW-DF2": 1.76, "RPBE": 2.1, "ωB97M-V on a cluster": 1.94}, "agreement": "The slab's 3 methods with dispersion span 0.13 eV, or 7% of r²SCAN+rVV10's value.", "zero_point_term_to_add_eV": {"r²SCAN+rVV10": -0.1}}, {"quantity": "saddle's energy from the gas", "definition": "The energy of the saddle less that of the reactants apart. It's negative where the saddle lies below the gas's level.", "eV": {"r²SCAN+rVV10": 0.45, "HSE06-D3(BJ)": 0.64, "rev-vdW-DF2": 0.48, "RPBE": 1.53, "ωB97M-V on a cluster": 0.71}, "agreement": "The slab's 3 methods with dispersion agree on the sign, and span 0.19 eV, or 42% of r²SCAN+rVV10's value. RPBE, without dispersion, has the same sign as r²SCAN+rVV10.", "zero_point_term_to_add_eV": {"r²SCAN+rVV10": 0.09}}, {"quantity": "reverse barrier", "definition": "The energy of the saddle less that of the path's end.", "eV": {"r²SCAN+rVV10": 1.76, "HSE06-D3(BJ)": 1.69, "rev-vdW-DF2": 1.63, "RPBE": 1.76, "ωB97M-V on a cluster": 1.98}, "agreement": "The slab's 3 methods with dispersion span 0.13 eV, or 7% of r²SCAN+rVV10's value.", "zero_point_term_to_add_eV": {"r²SCAN+rVV10": -0.03}}, {"quantity": "adsorption energy", "definition": "The energy of the adsorbed complex less that of the reactants apart. It's negative where the gas binds, before it reacts. Only places near the reacting sites were searched.", "eV": {"r²SCAN+rVV10": -1.35, "HSE06-D3(BJ)": -1.25, "rev-vdW-DF2": -1.28, "RPBE": -0.57, "ωB97M-V on a cluster": -1.23}, "agreement": "The slab's 3 methods with dispersion agree on the sign, and span 0.10 eV, or 7% of r²SCAN+rVV10's value. RPBE, without dispersion, has the same sign as r²SCAN+rVV10.", "zero_point_term_to_add_eV": {"r²SCAN+rVV10": 0.2}}, {"quantity": "reaction energy", "definition": "The energy of the products apart less that of the reactants apart. It's negative where the step releases energy. The surface after was relaxed from this path's end, and may not be in its lowest form.", "eV": {"r²SCAN+rVV10": -0.63, "HSE06-D3(BJ)": -0.43, "rev-vdW-DF2": -0.53, "RPBE": -0.03, "ωB97M-V on a cluster": -0.63}, "agreement": "The slab's 3 methods with dispersion agree on the sign, and span 0.20 eV, or 32% of r²SCAN+rVV10's value.", "zero_point_term_to_add_eV": {"r²SCAN+rVV10": 0.04}}, {"quantity": "reaction energy before anything leaves", "definition": "The energy of the path's end less that of the reactants apart.", "eV": {"r²SCAN+rVV10": -1.31, "HSE06-D3(BJ)": -1.05, "rev-vdW-DF2": -1.15, "RPBE": -0.23, "ωB97M-V on a cluster": -1.26}, "agreement": "The slab's 3 methods with dispersion agree on the sign, and span 0.26 eV, or 20% of r²SCAN+rVV10's value. RPBE, without dispersion, has the same sign as r²SCAN+rVV10.", "zero_point_term_to_add_eV": {"r²SCAN+rVV10": 0.13}}, {"quantity": "desorption energy of what leaves", "definition": "The energy of the products apart less that of the path's end. It includes the surface's relaxation afterwards, and no barrier to it was searched for.", "eV": {"r²SCAN+rVV10": 0.68, "HSE06-D3(BJ)": 0.63, "rev-vdW-DF2": 0.61, "RPBE": 0.21, "ωB97M-V on a cluster": 0.63}, "agreement": "The slab's 3 methods with dispersion agree on the sign, and span 0.07 eV, or 10% of r²SCAN+rVV10's value. RPBE, without dispersion, has the same sign as r²SCAN+rVV10.", "zero_point_term_to_add_eV": {"r²SCAN+rVV10": -0.09}}], "rate_constants": {"about": "log₁₀ of rates in s⁻¹ over one saddle at one site, by harmonic transition-state theory. Each takes its method's energies, and r²SCAN+rVV10's quantum vibrations of the atoms that the zero-point terms cover, with those under 50 cm⁻¹ raised to that. The spread is that of the methods with dispersion. It isn't the whole error, since tunnelling, other paths, anharmonic motion and the other atoms' entropy are left out. None is given where a barrier is too low for the theory, or from a molecule that the method binds by under 3kT. They haven't been checked against measurements, and aren't rates of growth or etching.", "tables": [{"of": "From the adsorbed complex over the saddle. The molecule can desorb instead, so this doesn't rank gases by how readily they react.", "rates": [{"celsius": 25, "log10_per_second": {"r²SCAN+rVV10": -17.3, "HSE06-D3(BJ)": -18.9, "rev-vdW-DF2": -16.7, "RPBE": -22.4, "ωB97M-V on a cluster": -19.8}, "spread_in_decades": 3.1}, {"celsius": 250, "log10_per_second": {"r²SCAN+rVV10": -5.4, "HSE06-D3(BJ)": -6.3, "rev-vdW-DF2": -5.1, "RPBE": -8.3, "ωB97M-V on a cluster": -6.8}, "spread_in_decades": 1.7}, {"celsius": 600, "log10_per_second": {"r²SCAN+rVV10": 0.9, "HSE06-D3(BJ)": 0.4, "rev-vdW-DF2": 1.1, "RPBE": -0.8, "ωB97M-V on a cluster": 0.1}, "spread_in_decades": 1.0}]}, {"of": "Backwards from the path's end over the saddle. The molecule can desorb instead, so this doesn't rank gases by how readily they react.", "rates": [{"celsius": 25, "log10_per_second": {"r²SCAN+rVV10": -17.0, "HSE06-D3(BJ)": -15.8, "rev-vdW-DF2": -14.8, "RPBE": -17.1, "ωB97M-V on a cluster": -20.7}, "spread_in_decades": 5.9}, {"celsius": 250, "log10_per_second": {"r²SCAN+rVV10": -4.6, "HSE06-D3(BJ)": -4.0, "rev-vdW-DF2": -3.4, "RPBE": null, "ωB97M-V on a cluster": -6.7}, "spread_in_decades": 3.3}, {"celsius": 600, "log10_per_second": {"r²SCAN+rVV10": 1.9, "HSE06-D3(BJ)": 2.2, "rev-vdW-DF2": 2.6, "RPBE": null, "ωB97M-V on a cluster": 0.6}, "spread_in_decades": 2.0}]}]}, "notes": ["Where two minima follow each other on the path, the saddle between them wasn't located. They can differ in conformation or in bonding.", "A separate search over sites and conformers found no product of this equation alone that lies more than 0.05 eV below this path's."], "states": {"about": "All of these are r²SCAN+rVV10's, unless a key names another method. An atom's number is its place in the cell, and a bonded neighbour is any atom within about 1.3 times the sum of the covalent radii, which at a saddle can be a mere contact. Energies count from the surface before the step, with any arriving gas far away. An imaginary wavenumber is from DFT's curvature along a direction that the optimiser's model gave, so its size is roughly a lower limit. Stiff vibrations are the harmonic ones above 1300 cm⁻¹, of the atoms around the reacting bonds alone. A slab's gap and edges are those of the whole thin slab at its k-points, surface states and underside included, so they aren't the material's own. Those points omit Γ, so they can overstate even the slab's gap, and serve only to compare states. Where a molecule has no bound empty level, its LUMO is a state of its box. The dipole is the whole cell's, and is positive where its positive end is on top. Bader's charges are left out where their basins were doubtful, and on a slab with covalent bonds between like atoms, where their signs can mislead. Hirshfeld's are on another scale, and are usually several times smaller. ", "in_order": [{"state": "the surface before the step", "is": "a minimum", "lengths_Å": {"Si55–Si48": 2.36}, "stiff_vibrations_per_cm": [2053, 2068, 3799], "bonded_neighbours_Å": {"Si48": "Si35 2.35, Si55 2.36, Si40 2.39, Ge56 2.41", "Si55": "O82 1.66, Si47 2.35, Si48 2.36, Ge54 2.47"}, "hirshfeld_charges_e": {"Si48": -0.01, "Si55": 0.17}, "gap_eV": {"r²SCAN+rVV10": 1.49, "HSE06-D3(BJ)": 1.89}, "band_edges_from_the_vacuum_eV": {"r²SCAN+rVV10": {"highest_filled": -4.73, "lowest_empty": -3.24}, "HSE06-D3(BJ)": {"highest_filled": -4.99, "lowest_empty": -3.1}}, "dipole_e_Å": 0.22}, {"state": "the first arriving gas", "is": "a molecule of H₂O", "lengths_Å": {"O85–H86": 0.96}, "stiff_vibrations_per_cm": [1629, 3778, 3882], "bonded_neighbours_Å": {"O85": "H86 0.96, H87 0.96", "H86": "O85 0.96"}, "hirshfeld_charges_e": {"O85": -0.31, "H86": 0.15}, "homo_lumo_gap_eV": {"r²SCAN+rVV10": 7.19, "HSE06-D3(BJ)": 7.95}}, {"state": "the second arriving gas", "is": "a molecule of H₂O", "lengths_Å": {"O88–H89": 0.96}, "stiff_vibrations_per_cm": [1629, 3778, 3882], "bonded_neighbours_Å": {"O88": "H89 0.96, H90 0.96", "H89": "O88 0.96"}, "hirshfeld_charges_e": {"O88": -0.31, "H89": 0.15}, "homo_lumo_gap_eV": {"r²SCAN+rVV10": 7.19, "HSE06-D3(BJ)": 7.95}}, {"state": "the adsorbed complex", "is": "a minimum off the path, the lowest that was found with the gas whole, which may lie at another site", "energy_eV": -1.35, "lengths_Å": {"O88–H86": 3.81, "O85–H86": 0.96, "O88–H89": 0.97, "O88–H80": 1.73, "O85–H83": 1.81}, "bonded_neighbours_Å": {"H80": "O79 0.99", "H83": "O82 0.98", "O85": "H86 0.96, H87 0.98", "H86": "O85 0.96", "O88": "H89 0.97, H90 0.97", "H89": "O88 0.97"}, "hirshfeld_charges_e": {"H80": 0.12, "H83": 0.11, "O85": -0.24, "H86": 0.17, "O88": -0.25, "H89": 0.13}, "gap_eV": {"r²SCAN+rVV10": 1.48, "HSE06-D3(BJ)": 1.88}, "dipole_e_Å": 0.21}, {"state": "the path's start", "is": "a minimum", "energy_eV": -1.14, "lengths_Å": {"Si55–O85": 3.79, "O88–H86": 1.98, "Si48–H89": 4.02, "O85–H86": 0.98, "O88–H89": 0.97, "Si55–Si48": 2.37}}, {"state": "intermediate 1", "is": "a minimum", "energy_eV": -0.82, "lengths_Å": {"Si55–O85": 2.16, "O88–H86": 1.57, "Si48–H89": 4.28, "O85–H86": 1.01, "O88–H89": 0.98, "Si55–Si48": 2.37}}, {"state": "the saddle", "is": "a saddle", "energy_eV": 0.45, "lengths_Å": {"Si55–O85": 1.71, "O88–H86": 1.06, "Si48–H89": 1.95, "O85–H86": 1.4, "O88–H89": 1.11, "Si55–Si48": 3.52}, "angles_deg": {"H86–O85–Si55": 126, "Si48–Si55–O85": 77, "O85–H86–O88": 160, "H89–O88–H86": 94, "O88–H89–Si48": 162, "Si55–Si48–H89": 65}, "imaginary_wavenumber_per_cm": 246, "stiff_vibrations_per_cm": [1562, 1621, 2049, 2065, 2355, 3458, 3593, 3740], "bonded_neighbours_Å": {"Si48": "Si35 2.35, Si40 2.37, Ge56 2.41", "Si55": "O82 1.66, O85 1.71, Ge54 2.42, Si47 2.42", "O85": "H87 0.97, Si55 1.71", "H86": "O88 1.06", "O88": "H90 0.98, H86 1.06, H89 1.11", "H89": "O88 1.11"}, "hirshfeld_charges_e": {"Si48": -0.08, "Si55": 0.29, "O85": -0.22, "H86": 0.12, "O88": -0.13, "H89": 0.07}, "gap_eV": {"r²SCAN+rVV10": 1.35, "HSE06-D3(BJ)": 1.73}, "dipole_e_Å": 0.5}, {"state": "the path's end", "is": "a minimum", "energy_eV": -1.31, "lengths_Å": {"Si55–O85": 1.67, "O88–H86": 0.97, "Si48–H89": 1.49, "O85–H86": 1.94, "O88–H89": 3.46, "Si55–Si48": 3.7}, "stiff_vibrations_per_cm": [1642, 2074, 2090, 2147, 3603, 3692, 3733, 3768], "bonded_neighbours_Å": {"Si48": "H89 1.49, Si35 2.34, Si40 2.36, Ge56 2.40", "Si55": "O82 1.65, O85 1.67, Si47 2.43, Ge54 2.44", "O85": "H87 0.97, Si55 1.67", "H86": "O88 0.97", "O88": "H90 0.97, H86 0.97", "H89": "Si48 1.49"}, "hirshfeld_charges_e": {"Si48": 0.06, "Si55": 0.31, "O85": -0.26, "H86": 0.12, "O88": -0.26, "H89": -0.09}, "gap_eV": {"r²SCAN+rVV10": 1.64, "HSE06-D3(BJ)": 2.04}, "dipole_e_Å": 0.14}, {"state": "the surface after the step", "is": "a minimum", "lengths_Å": {"Si55–O85": 1.65, "Si48–H89": 1.49, "Si55–Si48": 3.69}, "stiff_vibrations_per_cm": [2065, 2079, 2161, 3646, 3800], "bonded_neighbours_Å": {"Si48": "H89 1.49, Si35 2.34, Si40 2.35, Ge56 2.39", "Si55": "O85 1.65, O82 1.65, Si47 2.43, Ge54 2.45", "O85": "H87 0.96, Si55 1.65", "H89": "Si48 1.49"}, "hirshfeld_charges_e": {"Si48": 0.06, "Si55": 0.31, "O85": -0.29, "H89": -0.08}, "gap_eV": {"r²SCAN+rVV10": 1.65, "HSE06-D3(BJ)": 2.04}, "band_edges_from_the_vacuum_eV": {"r²SCAN+rVV10": {"highest_filled": -4.74, "lowest_empty": -3.09}, "HSE06-D3(BJ)": {"highest_filled": -5.01, "lowest_empty": -2.96}}, "dipole_e_Å": 0.21}, {"state": "the leaving gas", "is": "a molecule of H₂O", "lengths_Å": {"O88–H86": 0.96}, "stiff_vibrations_per_cm": [1636, 3785, 3889], "bonded_neighbours_Å": {"H86": "O88 0.96", "O88": "H90 0.96, H86 0.96"}, "hirshfeld_charges_e": {"H86": 0.15, "O88": -0.31}, "homo_lumo_gap_eV": {"r²SCAN+rVV10": 7.19, "HSE06-D3(BJ)": 7.95}}]}, "structures": {"about": "Positions in Å of the reacting groups and the atoms that hold them, with the vacuum along +z. The minima and saddles are r²SCAN+rVV10's. The slab is periodic in its plane, so two bonded atoms may be printed a cell apart.", "the path's start": "Si35 2.77 -0.01 12.39; Si40 0.04 2.75 12.60; Si47 -1.29 -1.45 13.96; Si48 1.46 1.28 13.87; Ge54 2.31 -2.24 15.08; Si55 0.56 -0.53 15.09; Ge56 3.29 2.15 15.19; O82 0.27 -0.21 16.73; O85 -2.71 0.33 16.79; H86 -2.18 1.15 16.81; H87 -2.08 -0.36 17.02; O88 -0.63 2.38 16.64; H89 -0.38 3.29 16.83; H90 0.09 1.80 16.91", "the saddle": "Si35 2.68 -0.01 12.43; Si40 0.11 2.77 12.52; Si47 -1.24 -1.49 14.11; Si48 1.32 1.26 13.88; Ge54 2.46 -2.43 15.21; Si55 0.37 -1.45 15.92; Ge56 3.20 2.17 15.10; O82 -0.08 -2.51 17.11; O85 0.37 -0.13 17.01; H86 -0.14 1.14 16.76; H87 0.27 -0.50 17.90; O88 -0.34 2.06 16.27; H89 0.08 1.71 15.30; H90 -1.31 2.21 16.17", "the path's end": "Si35 2.75 -0.02 12.36; Si40 0.04 2.83 12.50; Si47 -1.27 -1.51 14.11; Si48 1.48 1.40 13.72; Ge54 2.40 -2.39 15.21; Si55 0.33 -1.33 15.93; Ge56 3.23 2.16 15.16; O82 -0.13 -2.31 17.17; O85 0.39 0.12 16.76; H86 0.28 2.06 16.71; H87 0.36 -0.06 17.70; O88 -0.07 2.96 16.82; H89 0.51 0.53 14.43; H90 -1.03 2.85 16.79"}, "run_times": ["search for the step's paths with the learned potential PET-MAD and D3(BJ) (90 atoms): 2,720 s on 16 vCPUs (Intel Xeon).", "starts for a second search with the learned potential PET-MAD and D3(BJ) (90 atoms): 272 s on 8 vCPUs (Intel Xeon).", "searches for saddles and their ends with a learned potential, and not DFT (90 atoms): 21 s on one shared H100.", "search for the lowest product with the learned potential PET-MAD and D3(BJ), 2 runs (87 to 90 atoms): 266 to 401 s each on 16 vCPUs (AMD EPYC, Intel Xeon).", "first guesses at the step's saddles with the learned potential PET-MAD and D3(BJ) (87 atoms): 327 s on 16 vCPUs (AMD EPYC).", "relaxations with a learned potential, and not DFT (87 atoms): 24 s on one shared H100.", "checks of the proposed structures with the learned potential PET-MAD and D3(BJ) (87 atoms): 14 s on 8 vCPUs (AMD EPYC).", "search for adsorbed complexes with the learned potential PET-MAD and D3(BJ), 2 runs (90 atoms): 737 to 1,102 s each on 16 vCPUs (AMD EPYC).", "single points of a molecule or a capped cluster in HSE06-D3(BJ), ωB97M-V, r²SCAN+rVV10, in a triple-zeta basis, in PySCF, 5 runs (26 to 32 atoms): 283 to 573 s each on 16 vCPUs (AMD EPYC, Intel Xeon).", "single points of a molecule or a capped cluster in HSE06-D3(BJ), ωB97M-V, r²SCAN+rVV10, in a triple-zeta basis, in PySCF, 2 runs (3 atoms): 7 to 12 s each on 8 vCPUs (AMD EPYC, Intel Xeon)."]}